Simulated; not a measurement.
{"formula": "Au5Al2Sn2", "space_group": "P-1", "property": "orbital make-up of the electronic states", "method": {"name": "r²SCAN, with Löwdin's projections of the states", "program": "our DFT code", "known_error": "In our tests on 61 crystals, our DFT code and VASP agreed within 0.05 eV on a centre and 1 point on a share nine times in ten, but another choice of orbitals often changes a share by 10 to 60% of itself, and typically moves a centre by 0.1 eV, or by 0.3 for an early metal's d and 0.7 for a metal's p."}, "notes": ["Our DFT code projects the states on free atoms' orbitals, made orthogonal by Löwdin's method, and our own script averages over energy, so counts and shares are approximate.", "A shell's centre is the mean energy of the middle 80% of its filled states, over all its element's atoms, and its marks are the means around their 10% and 90% points. Its count includes its share of the bonds, so a formally empty shell has one too.", "Energies are from the Fermi level, and states are counted down to −12 eV, or −17 for Al 3p, Sn 5s and Sn 5p. A shell may have gaps between its marks, so its centre is a mean and needn't be a level. Weight in a distant band can pull a mark far out, and the centre too.", "Densities of states are of both spins, and are converged to about 5%, except beside narrow peaks and in dips. Those at the Fermi level are averaged over about 0.1 eV, so beside a steep edge they take in its tail.", "The rest of the states lies in shells that aren't named, such as most elements' outer s, or in no orbital, as between the atoms. Most metals' empty p shells aren't projected on, so their neighbours' counts and shares take in part of that weight.", "These states are calculated without spin–orbit coupling, which would split Au 5d and Sn 5p."], "structure": {"cell": {"a": 4.359, "b": 6.875, "c": 6.795, "alpha": 77.19, "beta": 77.33, "gamma": 75.13}, "sites": [["Au", "1a", 0, 0, 0], ["Au", "2i", 0.1428, 0.4686, 0.2989], ["Au", "2i", 0.4161, 0.0362, 0.2949], ["Al", "2i", 0.0292, 0.1705, 0.6024], ["Sn", "2i", 0.3736, 0.32, 0.9189]], "relaxed_in": "r²SCAN", "starting_structure": "a calculated one from the Alexandria database"}, "values": {"filled_shells": {"Au 5d": {"electrons_per_atom": 9.6, "centre_eV": -5.07, "lower_mark_eV": -6.6, "upper_mark_eV": -3.6}, "Al 3p": {"electrons_per_atom": 2.2, "centre_eV": -4.1, "lower_mark_eV": -8.0, "upper_mark_eV": -0.6}, "Sn 5s": {"electrons_per_atom": 1.7, "centre_eV": -7.0, "lower_mark_eV": -10.0, "upper_mark_eV": -1.6}, "Sn 5p": {"electrons_per_atom": 2.6, "centre_eV": -3.57, "lower_mark_eV": -7.4, "upper_mark_eV": -0.5}}, "states_at_the_fermi_level_per_eV_per_atom": 0.35, "mean_states_per_eV_per_atom_in_ranges_from_the_fermi_level": {"−1.5 to 0 eV": 0.36, "−0.3 to 0 eV": 0.38, "0 to 0.3 eV": 0.33, "0 to 1.5 eV": 0.31}, "shares_at_the_fermi_level_percent": {"Sn 5p": 33, "Al 3p": 22, "Au 5d": 14, "Sn 5s": 5, "the rest": 26}, "states_at_the_fermi_level_per_eV_per_atom_of_its_element": {"Au 5d": 0.086, "Al 3p": 0.34, "Sn 5s": 0.08, "Sn 5p": 0.53}}, "ground_state": {"method": "r²SCAN", "program": "our DFT code", "energy_above_hull_meV_per_atom": 79, "magnetic_order": "none"}, "notes_on_the_results": {"notes": ["Within 1.5 eV of the Fermi level the density of states, per eV and atom and averaged over about 0.1 eV, is highest (0.39) at −0.20 eV. Within 1.5 eV of the Fermi level it is lowest (0.27) at +1.15 eV."]}, "run_times": {"this_property": ["Our DFT code, r²SCAN single point with density of states (9 atoms, 324 k-points, 1,600-point k-mesh for the density of states): 64 s on 16 vCPUs (AMD EPYC)."]}}